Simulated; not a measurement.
{"formula": "Ba2TbWO6", "space_group": "C2/m", "property": "magnetic ground state among collinear orders", "method": {"name": "r²SCAN+U (U = 3 eV on W)", "program": "our DFT code", "known_error": "On oxides and halides with a U in our tests, it told rightly whether a magnet has a net moment or is an antiferromagnet in 158 of 184, missed measured ordered moments by 0.3 μB on average, and gave an order to 10 of 11 that really have none. Its competing phases and elements may have used any of our builds. Put on one zero, their energies agreed within 0.13 meV per atom in nine of ten, but about one magnetic run in fifty ended in another state."}, "notes": ["The moments are spins alone, and a site's is that within a sphere whose radius is about 0.4 of its atom's shortest bond. That holds only a third to three quarters of a 4d or 5d ion's spin.", "The values with spin–orbit coupling rest on a further run, with no atom moved and the spins started along c. All the others leave it out. That run, and the one without it on the same k-points, are VASP's in r²SCAN+U, since our DFT code can't add it with our PAW files that hold 4f electrons in the core. VASP's hold them there too.", "Tb is calculated as trivalent, with its 4f electrons held in the core, so their moment and levels are left out. Its PAW file is pslibrary's, regenerated with an added f projector that was set by agreement with VASP.", "Tb's filled 4f level can really lie above the anions' bands, and narrow the gap greatly.", "VASP's runs for spin–orbit coupling didn't start from the ground state's filling of the orbitals, and with a U they may have ended in others.", "The gap in r²SCAN+U may be too narrow, but a U on Mo or W can also open a gap in a crystal that is really a metal.", "The ground state's values with spin–orbit coupling are our DFT code's without it, plus the changes that VASP finds in r²SCAN+U, since our DFT code can't add it with our PAW files that hold 4f electrons in the core.", "The magnetic orders were compared without spin–orbit coupling, which is strong on W, and can change which is lowest.", "A U can give moments to a compound with one d electron that really has none, as it does the metal SrVO₃, and VO₂, whose ions really pair."], "caution": "Some of these results are doubtful; see the notes after them.", "values": {"magnetic_order_without_4f_moments": "antiferromagnetic", "kind_of_order_is_decided_in_this_method": true, "net_moment_without_4f_moments_μB_per_formula_unit": 0.0, "site_moments_without_4f_moments_μB": {"W": [0.42, -0.42]}, "with_spin_orbit": {"sizes_of_spin_moments_without_4f_moments_μB": {"W": 0.38}}, "without_it_on_the_same_k_points": {"sizes_of_spin_moments_without_4f_moments_μB": {"W": 0.42}}, "list_of_orders": [{"order": "the ground state's order (spins opposed in half of the W–W pairs at 5.93 Å, half at 5.97 Å and all at 6.01 Å)", "energy_meV_per_magnetic_atom": -20}, {"order": "spins opposed in half of the W–W pairs at 5.93 Å, half at 5.97 Å and half at 6.01 Å", "energy_meV_per_magnetic_atom": -11.5}, {"order": "spins opposed in none of the W–W pairs at 5.93 Å, all at 5.97 Å and half at 6.01 Å", "energy_meV_per_magnetic_atom": -9.4}, {"order": "spins opposed in all of the W–W pairs at 5.93 Å, none at 5.97 Å and half at 6.01 Å", "energy_meV_per_magnetic_atom": -8.9}, {"order": "parallel spins", "energy_meV_per_magnetic_atom": 0}]}, "structure": {"cell": {"a": 8.482, "b": 8.533, "c": 5.93, "beta": 135.45}, "sites": [["Ba", "4g", 0, 0.2515, 0], ["Tb", "2c", 0, 0, 0.5], ["W", "2d", 0, 0.5, 0.5], ["O", "4h", 0, 0.2632, 0.5], ["O", "4i", 0.2452, 0, 0.0417], ["O", "4i", 0.289, 0, 0.5513]], "relaxed_in": "r²SCAN+U (U = 3 eV on W)", "starting_structure": "a calculated one from the Materials Project"}, "ground_state": {"method": "r²SCAN+U", "program": "our DFT code", "energy_above_hull_meV_per_atom": 0}, "notes_on_the_results": {"notes": ["By their coarse meshes of k-points, the list's energies can be several meV off.", "The lowest calculated mixture of competing phases rests on the fitted energy of W, with which that metal's compounds are usually off by 0.1 eV for each of its atoms, and seldom by over 0.3. Alloys and other metal-rich compounds of W are left out in r²SCAN+U, and one of them might lower the mixture.", "Spins are opposed in all of the W–W pairs at 5.93 Å and in 1/3 at 5.96 Å.", "This is the lowest state found from seven collinear starts. The list's distances and energies, per W, are from rougher runs with fewer k-points, on the structure relaxed from parallel spins. With the two compared states relaxed and with the full k-points, this state lies 23 meV per W below parallel spins. The list leaves out further states, from +2.0 up.", "The electrons with a U may settle in several states, and this is the lowest that a search found in this cell."]}}